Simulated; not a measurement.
{"formula": "YV2Ru2", "space_group": "I4/mmm", "property": "relaxed structure and formation energy", "method": {"name": "r²SCAN", "program": "dft", "known_error": "On magnetic metals in our tests, it missed measured formation enthalpies by 0.08 eV per atom and volumes by 2% on average. Its competing phases and elements may have used any of our builds. Put on one zero, their energies agreed within 0.13 meV per atom in nine of ten, but about one magnetic run in fifty ended in another state."}, "notes": ["A learned potential took the relaxation's first steps, and DFT finished it. No distortion of lower symmetry was looked for, except any that an order of spins or orbitals brings, so the crystal may be unstable against one.", "The hull is built from a list of measured and predicted phases of these elements, in the same method. Most of those were relaxed by a learned potential and then loosely by DFT, which in a few left the potential's cell as it was.", "In our tests the cohesive energies of 22 transition metals missed by 0.4 eV per atom on average, and a compound carries its elements' errors in proportion.", "The states at the Fermi level are averaged over about 0.1 eV.", "The formation energy is relative to hcp Y (ferromagnetic in r²SCAN, unlike the real metal; the moments lower that metal by about 40 meV per Y atom), bcc V and hcp Ru.", "Our list of phases has no other structure of this formula, so none was compared."], "caution": "Some of these results are doubtful; see the notes after them.", "values": {"formation_energy_eV_per_atom": -0.284, "energy_above_hull_meV_per_atom": 74, "cohesive_energy_eV_per_atom": 5.5, "band_gap_eV": 0.0, "states_at_fermi_level_per_eV_per_atom": 0.72, "unenhanced_sommerfeld_coefficient_mJ_per_K2_per_mol_of_atoms": 1.7, "density_g_per_cm3": 7.42, "volume_Å3_per_atom": 17.58, "magnetic_order": "antiferromagnetic", "kind_of_order_is_decided_in_this_method": false, "net_moment_μB_per_formula_unit": 0.0, "dimensions_of_bonding": 3, "is_polar": false, "nearest_neighbours_Å": {"V–Ru": 2.43, "Y–Ru": 3.19}, "neighbours": {"Y": "8 Ru at 3.19 Å and 8 V at 3.30 Å", "V": "4 Ru at 2.43 Å, 4 V at 2.92 Å and 4 Y at 3.30 Å [distorted cuboctahedron]", "Ru": "4 V at 2.43 Å, 1 Ru at 2.59 Å and 4 Y at 3.19 Å"}, "lowest_mixture_of_other_formulas": [{"formula": "V2Ru", "space_group": "I4/mmm", "share_of_atoms": 0.496, "formation_energy_eV_per_atom": -0.374, "structure_is_from": "OQMD"}, {"formula": "Y2VRu3", "space_group": "P6_3/mmc", "share_of_atoms": 0.417, "formation_energy_eV_per_atom": -0.346, "structure_is_by_analogy": true}, {"formula": "Y7Ru3", "space_group": "Pnma", "share_of_atoms": 0.087, "formation_energy_eV_per_atom": -0.326, "structure_is_by_analogy": true}], "energy_above_that_mixture_meV_per_atom": 74}, "structure": {"cell": {"a": 4.129, "c": 10.312}, "sites": [["Y", "2a", 0, 0, 0], ["V", "4d", 0, 0.5, 0.25], ["Ru", "4e", 0, 0, 0.3746]], "relaxed_in": "r²SCAN", "before_relaxation": {"source": "a calculated one from the Alexandria database", "space_group": "I4/mmm", "cell": {"a": 4.146, "c": 10.393}, "sites": [["Y", "2a", 0, 0, 0], ["V", "4d", 0, 0.5, 0.25], ["Ru", "4e", 0, 0, 0.375]]}}, "notes_on_the_results": {"notes": ["The magnetic order is undecided, since the lowest states are too close to rank with confidence. DFT often gives a metal weak moments that the real one lacks, so this one's may not be real."]}, "run_times": {"relaxation_and_ground_state": ["The learned potential PET-OMat, first guess at the structure, which DFT may not use (5 atoms): 10 s on 4 vCPUs (Intel Xeon).", "r²SCAN single point, 13 runs: from 7 s (5 atoms, 512 k-points, light settings) to 29 s (5 atoms, 972 k-points, spin-polarised) on 4 vCPUs, summing to 3.5 min.", "r²SCAN relaxation, 2 runs (5 atoms, 512 k-points, 5 steps): 11 to 12 s each on 4 vCPUs (Intel Xeon).", "r²SCAN relaxation (5 atoms, 972 k-points, spin-polarised, 5 steps): 22 s on 16 vCPUs (AMD EPYC).", "r²SCAN single point with band energies (5 atoms, 972 k-points, bands at 210 k-points, spin-polarised): 15 s on 16 vCPUs (AMD EPYC).", "Together these used 26 vCPU-minutes."]}}